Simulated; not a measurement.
{"formula": "Li6Nb2O7", "space_group": "P-1", "property": "surface energy and band edges", "of": {"face": "(1 -2 0)", "termination": "Li, with Li4Nb2O7 at 0.19 Å beneath it as cut"}, "method": {"name": "r²SCAN on a slab, with HSE06 for the band edges that are marked so", "program": "dft", "known_error": "In our tests on ten faces, ionisation energies were on average 0.4 eV off in HSE06 and 0.8 in r²SCAN, and up to 1.1 and 1.7 too low (MgO), and seven faces' affinities 0.3 and 0.4 eV off on average, and up to 0.9 and 1.2; the surface energy is untested."}, "notes": ["The band edges given are the crystal's own.", "The surface stress is rough: in our test on one face of a metal, it went from 0.8 to 1.9 N/m with the mesh and the thickness.", "The cut breaks 14.1 Li–O (1.93 to 2.24 Å), 5.6 Nb–O (2.11 to 2.14 Å) and 1.4 Nb–Nb (2.71 Å) bonds per nm², for the two new faces together.", "The slab is bare and stoichiometric. A learned potential (PET-OMat) chose its cut and starting positions, from which r²SCAN relaxed it, with its middle held. A reconstruction may have been missed."], "caution": "Some of these results are doubtful; see the notes after them.", "values": {"surface_energy_J_per_m2": 0.89, "ionisation_energy_eV": 2.48, "electron_affinity_eV": 2.05, "ionisation_energy_hse06_eV": 3.01, "electron_affinity_hse06_eV": 1.73, "work_function_eV": 1.88, "gap_at_face_eV": 0.0, "tensile_surface_stress_averaged_over_directions_N_per_m": 1.3, "outer_atoms_move_out_from_slab_middle_A": {"Li": 0.08}}, "structure": {"cell": {"a": 5.154, "b": 5.253, "c": 5.937, "alpha": 85.35, "beta": 70.21, "gamma": 76.77}, "sites": [["Li", "2i", 0.2507, 0.5789, 0.4518], ["Li", "2i", 0.2565, 0.1155, 0.1548], ["Li", "2i", 0.3135, 0.1348, 0.688], ["Nb", "2i", 0.2732, 0.6286, 0.9397], ["O", "1a", 0, 0, 0], ["O", "2i", 0.0015, 0.4837, 0.2298], ["O", "2i", 0.4698, 0.7561, 0.1458], ["O", "2i", 0.4877, 0.7522, 0.6389]], "relaxed_in": "r²SCAN", "starting_structure": "a calculated one from the Open Quantum Materials Database", "slab": {"atoms": 120, "thickness_A": 16.6, "surface_cell": {"a": 5.94, "b": 12.14, "gamma": 80.4}}}, "ground_state": {"method": "r²SCAN", "program": "dft", "energy_above_hull_meV_per_atom": 66, "magnetic_order": "none"}, "notes_on_the_results": {"notes": ["The face has states of its own at the Fermi level. Moments or a larger reconstruction could open a gap and lower the energy.", "In the slab's middle the Fermi level lies 0.2 eV above the crystal's gap. In a thick crystal, charge would pass between the face and the inside and bend the bands, so the ionisation energy and the affinity may be too high by about as much.", "HSE06 was run on a mesh that is coarse for a slab with no gap, so its band edges are less sure.", "The remaining notes are on the crystal's structure and ground state.", "In r²SCAN, a gap as narrow as this crystal's is often half the real one, or less."]}, "run_times": {"this_property": ["The learned potential PET-OMat, first guess at the structure, which DFT may not use (15 atoms): 12 s on 4 vCPUs (AMD EPYC).", "The learned potential PET-OMat, screening and relaxations of candidate slabs, 3 runs (at most 128 atoms): from 50 s (1 face) to 14 min (22 faces) on 16 vCPUs (AMD EPYC), summing to 16 min.", "r²SCAN relaxation in a fixed cell, 4 runs (cell with vacuum): from 9 s (30 atoms, 25 k-points, 7 steps) to 59 s (75 atoms, 24 k-points, 6 steps) on 16 vCPUs (AMD EPYC), summing to 2.3 min.", "r²SCAN relaxation in a fixed cell (75 atoms, 21 k-points, cell with vacuum, 7 steps): 5 s on one H100 GPU.", "r²SCAN single point, 2 runs: 36 s (30 atoms, 36 k-points, cell with vacuum) and 48 s (15 atoms, 252 k-points) on 4 vCPUs (Intel Xeon).", "r²SCAN single point, 4 runs: from 19 s (15 atoms, 1,620 k-points) to 73 s (75 atoms, 54 k-points, cell with vacuum) on 16 vCPUs, summing to 3.0 min.", "r²SCAN relaxation in a fixed cell, 3 runs (cell with vacuum): from 27 s (45 atoms, 25 k-points, 7 steps) to 3.5 min (120 atoms, 24 k-points, 7 steps) on 16 vCPUs (AMD EPYC), summing to 6.2 min.", "r²SCAN single point, 6 runs (cell with vacuum): from 9 s (30 atoms, 16 k-points) to 3.0 min (120 atoms, 54 k-points) on 16 vCPUs (AMD EPYC), summing to 6.6 min.", "r²SCAN single point with band energies, 2 runs: 9 s (15 atoms, 144 k-points, bands at 1 k-point) and 32 s (45 atoms, 36 k-points, bands at 38 k-points, cell with vacuum) on 16 vCPUs (AMD EPYC).", "r²SCAN single point with band energies (15 atoms, 120 k-points, bands at 1 k-point): 10 s on 4 vCPUs (AMD EPYC).", "HSE06 single point with band energies (15 atoms, 120 k-points, bands at 3 k-points): 17 s on 16 vCPUs (AMD EPYC).", "HSE06 single point, 3 runs (cell with vacuum): from 33 s (30 atoms, 16 k-points) to 3.1 min (75 atoms, 8 k-points) on 16 vCPUs (AMD EPYC), summing to 6.6 min.", "Together these used 11 vCPU-hours and 5 s of an H100.", "These runs were for 3 cuts of its faces together."]}}